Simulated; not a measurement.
{"formula": "NiRh2Cu6", "space_group": "P-1", "property": "orbital make-up of the electronic states", "method": {"name": "r²SCAN, with Löwdin's projections of the states", "program": "our DFT code", "known_error": "In our tests on 61 crystals, our DFT code and VASP agreed within 0.05 eV on a centre and 1 point on a share nine times in ten, but another choice of orbitals often changes a share by 10 to 60% of itself, and typically moves a centre by 0.1 eV, or by 0.3 for an early metal's d and 0.7 for a metal's p."}, "notes": ["Our DFT code projects the states on free atoms' orbitals, made orthogonal by Löwdin's method, and our own script averages over energy, so counts and shares are approximate.", "A shell's centre is the mean energy of the middle 80% of its filled states, over all its element's atoms, and its marks are the means around their 10% and 90% points. Its count includes its share of the bonds, so a formally empty shell has one too.", "Energies are from the Fermi level, and states are counted down to −12 eV. A shell may have gaps between its marks, so its centre is a mean and needn't be a level. Weight in a distant band can pull a mark far out, and the centre too.", "Densities of states are of both spins, and are converged to about 5%, except beside narrow peaks and in dips. Those at the Fermi level are averaged over about 0.1 eV, so beside a steep edge they take in its tail.", "The rest of the states lies in shells that aren't named, such as most elements' outer s, or in no orbital, as between the atoms. Most metals' empty p shells aren't projected on, so their neighbours' counts and shares take in part of that weight."], "caution": "The crystal's structure or ground state is in some doubt; see the notes after the results.", "values": {"filled_shells": {"Ni 3d": {"electrons_per_atom": 8.9, "centre_eV": -1.54, "lower_mark_eV": -3.7, "upper_mark_eV": -0.4}, "Rh 4d": {"electrons_per_atom": 8.5, "centre_eV": -2.65, "lower_mark_eV": -5.0, "upper_mark_eV": -0.4}, "Cu 3d": {"electrons_per_atom": 9.8, "centre_eV": -2.81, "lower_mark_eV": -4.4, "upper_mark_eV": -1.3}}, "states_at_the_fermi_level_per_eV_per_atom": 0.57, "mean_states_per_eV_per_atom_in_ranges_from_the_fermi_level": {"−1.5 to 0 eV": 1.39, "−0.3 to 0 eV": 0.83, "0 to 0.3 eV": 0.57, "0 to 1.5 eV": 0.4}, "shares_at_the_fermi_level_percent": {"Rh 4d": 49, "Cu 3d": 19, "Ni 3d": 17, "the rest": 16}, "states_at_the_fermi_level_per_eV_per_atom_of_its_element": {"Ni 3d": 0.85, "Rh 4d": 1.25, "Cu 3d": 0.16}}, "structure": {"cell": {"a": 4.436, "b": 4.469, "c": 5.713, "alpha": 82.94, "beta": 75.37, "gamma": 80}, "sites": [["Ni", "1a", 0, 0, 0], ["Rh", "2i", 0.1043, 0.2235, 0.5583], ["Cu", "2i", 0.222, 0.4446, 0.1024], ["Cu", "2i", 0.3409, 0.6658, 0.6726], ["Cu", "2i", 0.4498, 0.8902, 0.2145]], "relaxed_in": "r²SCAN", "starting_structure": "a calculated one from the Alexandria database"}, "ground_state": {"method": "r²SCAN", "program": "our DFT code", "energy_above_hull_meV_per_atom": 36, "magnetic_order": "antiferromagnetic"}, "notes_on_the_results": {"notes": ["Within 1.5 eV of the Fermi level the density of states, per eV and atom and averaged over about 0.1 eV, is highest (2.03) at the lower end of that range. Within 1.5 eV of the Fermi level it is lowest (0.29) at +1.30 eV.", "The remaining notes are on the crystal's structure and ground state.", "DFT often gives a metal weak moments that the real one lacks, so this one's may not be real."]}, "run_times": {"this_property": ["Our DFT code, r²SCAN single point with density of states (18 atoms, 252 k-points, 1,536-point k-mesh for the density of states, spin-polarised): 3.6 min on 16 vCPUs (AMD EPYC)."]}}